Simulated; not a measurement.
{"property": "core-level binding energies and their shifts (XPS)", "surface": "α-cristobalite SiO₂(101) with 4.9 Si–H per nm²", "species": "O2 (oxygen), after a reaction on the surface. It has become HO2 (with H from the slab, bonded to the surface's Si). Within the slab 1 Si–H bond opened.", "structure_from": "r²SCAN+rVV10 in our DFT code relaxed it, after a search with a learned potential. That search was for the whole adsorbate and met this product on the way, so other products may lie lower, and the barrier to it wasn't calculated. In that functional it lies at -2.35 eV from the clean slab and the free adsorbate.", "series": ["Core levels of the products of the adsorption of oxidants on α-cristobalite SiO₂(101) with 4.9 Si–H per nm², changing the oxidant", "Core levels of the products of the adsorption of O2 on α-cristobalite SiO₂(101), changing how the surface is ended"], "slab": "The slab was cut from the bulk crystal, with two sheets of tetrahedra. Its lowest layers are held at the bulk's places, and their cut bonds are capped with H. Its top was annealed with the learned potential PET-MAD-S 1.6, and r²SCAN+rVV10 then chose among several forms. Here its cell has 58 O, 32 Si and 16 H in all, on 1.63 nm², which makes 0.61 of the added species per nm².", "definition": "A binding energy is the energy that takes one electron out of that atom's core shell, with the other electrons relaxed and the nuclei held, as in the main line of an X-ray photoelectron spectrum (XPS). It counts from the clean face's vacuum level, with the substrate's own lines held where they are on the clean face, as spectra are aligned in practice. A measured spectrum counts from the sample's Fermi level, and so lies several eV lower, so it's the distances between the lines here, the substrate's included, that compare with one. A shift is this line less the other, so that a positive one is a higher binding energy. Its initial-state part is the change in the depth of the shell's Kohn–Sham level without a hole, and its final-state part is the rest, which is negative where the hole is better screened. Satellites, multiplets and vibrations are left out.", "method": "Plane-wave PAW DFT in VASP 6.6.1, in r²SCAN, HSE06 and PBEsol, all on that one structure, with a cutoff of 450 eV, real-space projectors, Gaussian smearing of 0.05 eV, the Γ point, and the Coulomb kernel cut off across the vacuum. The PAW files are O, Si_GW and H. Each energy is the difference of two self-consistent total energies, with and without the hole (ΔSCF). The hole is spherical and has no spin, and the rest of the core is frozen. The runs have no spin. The electron leaves the slab. Our own classical correction turns the thin slab, with a hole in every cell, into a thick solid with one hole. It treats the hole as a charge in a layered dielectric (after Komsa and Pasquarello, Phys. Rev. Lett. 110, 095505, 2013), whose permittivity is the slab's own answer to a field in r²SCAN. With a hole the bands' fillings are held, with few or no empty bands, so VASP's warnings of too few bands and of their order are expected. The energy is minimised until a step gains under 3 meV, or for at most 16 steps (twice, if those still gain over 30), in PBEsol from the ground state's orbitals, and then in each other functional from the last one's. That aims at the state which grows out of the ground state, though where the hole pulls an empty level down, electrons can drift into it. Charges are Bader's, from critic2, and count the hole's own. They're only a rough guide to a shift, since a hole makes its atom's basin swell, and the border between two atoms of one element moves easily. So a species' gain of Bader electrons overstates what the hole draws from the slab, most of all where its atom is bonded to the surface. A bond here is a distance within about 0.4 Å of the sum of two covalent radii.", "scale": "The calculation gives only differences, so each functional is made to match one measured line of each element, which no shift depends on: O 1s at 539.9 eV in H2O gas (as given by Ozaki et al., 2016); Si 2p3/2 at 107.1 eV in SiH4 gas (our estimate from the 107.3 eV that Ozaki et al., 2016 give for Si 2p, which we take for the doublet's centre).", "known_errors": "Our lab check was on OH, water and small molecules on oxides, half of them on TiO₂. r²SCAN missed 14 measured shifts between two lines of one element in one sample by 0.30 eV on average, or 11% of their mean size (HSE06 by 0.31 eV and PBEsol by 0.29 eV), and by 1.1 at most, and had the right sign in 14 of the 14 of 0.2 eV or more. It missed 4 distances between lines of unlike elements by 0.34 eV on average, or 0.16% (HSE06 by 0.26 eV and PBEsol by 0.53 eV), and by 0.5 at most. That met our own marks. It had no case like this one, with such a species on this sort of substrate, so these values' errors may be larger. On the molecules by which we chose the PAW files, r²SCAN's shifts differed on average from those of all-electron PySCF, whose whole core relaxes, by 0.03 eV for O (2%; 8 molecules; 0.05 eV in the final-state part alone) and 0.18 eV for Si (7%; 6 molecules; 0.11 eV in the final-state part alone). In tests on a few insulators and semiconductors, a line moved by 0.03 eV on average and 0.16 at most with the holes twice as far apart, at the same coverage (21 holes, in PBEsol); by 0.03 eV on average and 0.10 at most with a thicker slab (9 holes, in PBEsol); by 0.01 eV on average and 0.08 at most with a finer k-mesh (15 holes, in PBEsol); by 0.03 eV on average and 0.13 at most with a cutoff of 600 eV and exact projectors (9 holes, in r²SCAN). Between our thin slabs of one compound, the distance of the substrate's own lines from each other varies by up to about 0.4 eV (0.7 in SrTiO₃). No shift of a surface species from a free molecule was checked against measurements, and such a one also has the error of the face's vacuum level. The lines are for this coverage, and include the field of the species in the other cells. In three PBEsol tests outside metals, a quarter of the coverage moved a line by 0.14 to 0.37 eV, or 14 to 27% of the species' change to the vacuum level. A line also depends on its structure: bonds 0.02 Å shorter moved one molecule's Hf 4f by 0.22 eV.", "substrate": {"about": "Its own lines are of a hole on one atom near the clean slab's middle, which is only 3 Å under its outermost atoms, moved by their initial-state shifts to the mean of that element's atoms there.", "binding_energy_eV": {"Si 2p3/2": {"r²SCAN": 108.38, "HSE06": 108.35, "PBEsol": 108.14}, "O 1s": {"r²SCAN": 537.73, "HSE06": 537.63, "PBEsol": 537.71}}, "electronic_permittivity_in_the_slab's_middle_in_r²SCAN": 2.2, "change_of_the_vacuum_level_from_the_clean_face's_in_r²SCAN_eV": 0.16}, "lines": [{"line": "O 1s", "atom": "O1", "which_is": "O in HO2, bonded to O, and to Si of the surface", "atoms_like_it_with_itself": 1, "bond_lengths_ang": {"O": [1.47], "surface Si": [1.65]}, "height_over_the_clean_face's_outermost_heavy_atom_ang": 1.5, "doubt": "Its energy was slow to settle, probably as electrons drifted into a level that the hole pulls down. So every functional's value may include some or all of that transfer, and a measured line may be split, or lie higher. ", "binding_energy_eV": {"r²SCAN": 538.98, "HSE06": 539.06, "PBEsol": 539.01}, "shifts": [{"from": "the substrate's own line", "eV": {"r²SCAN": 1.25, "HSE06": 1.43, "PBEsol": 1.31}, "initial-state_part_in_r²SCAN_eV": 1.19, "final-state_part_in_r²SCAN_eV": 0.06}, {"from": "free H2O's O bonded to 2 H", "eV": {"r²SCAN": -0.92, "HSE06": -0.84, "PBEsol": -0.89}, "initial-state_part_in_r²SCAN_eV": 1.54, "final-state_part_in_r²SCAN_eV": -2.46}], "in_r²SCAN": {"bader_charge_without_and_with_the_hole_e": [-0.81, -0.41], "species'_gain_of_bader_electrons_with_the_hole": 0.27, "correction_for_the_hole's_images_already_included_eV": 2.01}}, {"line": "O 1s", "atom": "O2", "which_is": "O in HO2, bonded to H and O", "atoms_like_it_with_itself": 1, "bond_lengths_ang": {"H": [0.97], "O": [1.47]}, "height_over_the_clean_face's_outermost_heavy_atom_ang": 1.4, "doubt": "Its energy was slow to settle, probably as electrons drifted into a level that the hole pulls down. So every functional's value may include some or all of that transfer, and a measured line may be split, or lie higher. ", "binding_energy_eV": {"r²SCAN": 539.75, "HSE06": 539.81, "PBEsol": 539.71}, "shifts": [{"from": "the substrate's own line", "eV": {"r²SCAN": 2.02, "HSE06": 2.18, "PBEsol": 2.01}, "initial-state_part_in_r²SCAN_eV": 1.78, "final-state_part_in_r²SCAN_eV": 0.24}, {"from": "free H2O's O bonded to 2 H", "eV": {"r²SCAN": -0.15, "HSE06": -0.09, "PBEsol": -0.19}, "initial-state_part_in_r²SCAN_eV": 2.13, "final-state_part_in_r²SCAN_eV": -2.28}], "in_r²SCAN": {"bader_charge_without_and_with_the_hole_e": [-0.64, null], "species'_gain_of_bader_electrons_with_the_hole": 0.23, "correction_for_the_hole's_images_already_included_eV": 2.02}}, {"line": "Si 2p3/2", "atom": "Si3", "which_is": "surface Si bonded to 3 O, and to O of the species", "atoms_like_it_with_itself": 1, "bond_lengths_ang": {"O": [1.61, 1.61, 1.62], "species O": [1.65]}, "height_over_the_clean_face's_outermost_heavy_atom_ang": -0.1, "binding_energy_eV": {"r²SCAN": 108.37, "HSE06": 108.38, "PBEsol": 108.13}, "shifts": [{"from": "the substrate's own line", "eV": {"r²SCAN": -0.01, "HSE06": 0.03, "PBEsol": 0.0}, "initial-state_part_in_r²SCAN_eV": -0.08, "final-state_part_in_r²SCAN_eV": 0.07}], "in_r²SCAN": {"bader_charge_without_and_with_the_hole_e": [3.22, 3.48], "correction_for_the_hole's_images_already_included_eV": 1.93}}], "agreement_of_the_functionals": {"shifts_whose_sign_they_agree_on": 3, "shifts_whose_sign_they_disagree_on": 0, "other_shifts_within_0.1_eV_of_zero_in_one_or_more": 2, "their_mean_span": "0.12 eV, or 13% of the shifts' mean size"}, "clean_face's_top_atoms'_binding_energies_in_r²SCAN_eV": ["Si bonded to H and 3 O, 0.0 Å deep: 108.00", "O bonded to 2 Si, 0.0 Å deep: 537.81", "Si bonded to 4 O, 1.0 Å deep: 108.40", "Si bonded to H and 3 O, 0.5 Å deep: 108.01", "O bonded to 2 Si, 0.4 Å deep: 537.79", "O bonded to 2 Si, 1.5 Å deep: 537.73", "Si bonded to 4 O, 1.5 Å deep: 108.37"], "structure": {"about": "In Å, with z along the outward normal. The atoms with lines are numbered, and the rest of the species and the slab's nearest atoms follow.", "cell_ang": [[12.857, 0.0, 0.0], [-2.052, 12.692, 0.0], [0.0, 0.0, 19.0]], "atoms": ["O1 0.00 0.00 0.00", "O2 -1.24 -0.79 -0.07", "Si3 0.10 0.59 -1.54", "H -0.88 -1.68 -0.01", "O -1.20 1.44 -1.94", "O 1.41 1.53 -1.48", "O 0.26 -0.61 -2.62", "H -0.04 -3.80 -0.62", "H -3.87 -0.67 -0.58", "O -2.91 -2.51 -2.03", "Si 2.38 2.30 -2.51", "Si -2.43 1.38 -2.99", "Si 1.30 -1.78 -3.01", "Si -3.81 -1.16 -1.95", "O 1.76 2.14 -3.99", "O 2.49 -1.76 -1.93", "Si -0.07 -4.32 -2.00", "O -3.17 -0.05 -2.95"]}, "run_times": ["the ground state of a slab in VASP, in PBEsol and then r²SCAN and then HSE06, with its answer to a field (106 atoms): 742 s on 16 vCPUs (AMD EPYC).", "a core hole of a slab in VASP, in PBEsol and then r²SCAN and then HSE06, 3 runs (106 atoms): 441 to 998 s each on 16 vCPUs (AMD EPYC, Intel Xeon)."]}